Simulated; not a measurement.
{"formula": "Ag4AuBi", "space_group": "Pmma", "property": "electric field gradients and quadrupole couplings", "method": {"name": "r²SCAN", "program": "dft", "known_error": "In our tests on 74 crystals, 83 quadrupole couplings of various elements lay typically 10% from the measured ones, and within 25% four times in five, though small ones can be far off."}, "notes": ["Spin–orbit coupling is left out, which can move the gradients at and beside Au and Bi. In our tests it moved some heavy elements' by next to nothing, and Bi's in Bi₂Se₃ by over half."], "caution": "Some of these results are doubtful; see the notes after them.", "values": {"sites": null}, "structure": {"cell": {"a": 7.915, "b": 4.259, "c": 7.235}, "sites": [["Ag", "2a", 0, 0, 0], ["Ag", "2f", 0.25, 0.5, 0.0186], ["Ag", "4j", 0.0218, 0.5, 0.7014], ["Au", "2e", 0.25, 0, 0.7323], ["Bi", "2e", 0.25, 0, 0.3386]], "relaxed_in": "r²SCAN", "starting_structure": "a calculated one from the Alexandria database"}, "ground_state": {"method": "r²SCAN", "program": "dft", "energy_above_hull_meV_per_atom": 99, "magnetic_order": "none"}, "notes_on_the_results": {"notes": ["The gradients are for atoms at rest. Vzz is the tensor's principal value of largest size, in 10²¹ V/m², and η its asymmetry. C_Q is the size of eQVzz/h, for ²⁰⁹Bi, which has spin 9/2 and Q = −422 mb (arXiv:2503.19488). A site's number counts its element's sites in the structure's order. None is given as a value, since a gradient at Bi didn't settle.", "The gradient at Bi didn't settle, since its Vzz of about +1.68 changes by 1.75 on a coarser mesh of k-points.", "Vzz at other sites: Ag1 −5.06, Ag2 +2.33, Ag3 +3.97, Au +6.66.", "At another element's site that isn't called unsure, a coarser mesh of k-points may change the gradient by up to a quarter, or by 0.04 × 10²¹ V/m² where it is small."]}, "run_times": {"this_property": ["r²SCAN single point with electric field gradients (12 atoms, 792 k-points, 800 eV cutoff): 65 s on 16 vCPUs (Intel Xeon).", "r²SCAN single point with electric field gradients (12 atoms, 360 k-points, 800 eV cutoff): 2.8 min on 4 vCPUs (Intel Xeon).", "Together these used 28 vCPU-minutes."]}}